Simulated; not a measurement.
{"series": "On fluorinated bixbyite Y₂O₃(111), with 3.1 F per nm², one Y atom takes 1 of an anionic ligand in exchange for the surface's halide", "what_changes": "the ligand", "about": "These values are gathered from the members' own records, and the series may have further members that aren't given here. A pair of members is compared in the methods that have both. The methods disagree on it if two put it in opposite orders, each by more than any stated margin, and it's otherwise too close to tell if one is within that margin. Signs are counted likewise. A percentage is null where the mean size is within the margin. Agreement between methods doesn't show that they're right.", "quantities": [{"quantity": "the energy to take up the last ligand from its acid, in eV", "methods_and_checks": ["A model of a step in thermal atomic layer etching. Materials and reagents are varied systematically, so this pair needn't be a known or workable etch. Each value is the energy of its equation's right side less the left, so a large positive one is a very unfavourable step. What isn't in square brackets is a gas. Each gas is the one written molecule, though some would condense or form dimers, as those of Al and Ga do strongly. Plane-wave PAW DFT, with no zero-point terms. Learned potentials proposed the structures, r²SCAN+rVV10 converged them, and any other method is a single point on those. RPBE has no dispersion term, so can put a state that dispersion binds, as it does a large adsorbed molecule, far too high. This sort missed our check against the temperatures at which chlorosilanes and TiCl₄ begin to etch fluoride powders, which tests only an order. Over 17 cases, the energy of an atom's whole removal from one flat face in r²SCAN+rVV10 put 28 of 38 like pairs (74%) in the measured order, where the mark was 75% and chance gives 50%. Those cases rest on seven slabs, and no other ligand or sort of surface was tested. With two or more ligands on the atom, one search alone can miss a far lower form. "], "members": [{"member": "CH₃", "note": "[surface] + CH₄ → [Y with 1 CH₃] + HF.", "r²SCAN+rVV10": 3.06, "HSE06-D3(BJ)": 2.88, "rev-vdW-DF2": 2.98, "RPBE": 3.09, "ωB97M-V": 2.98}, {"member": "Cl", "note": "[surface] + HCl → [Y with 1 Cl] + HF.", "r²SCAN+rVV10": -0.01, "HSE06-D3(BJ)": -0.17, "rev-vdW-DF2": 0.04, "RPBE": 0.18, "ωB97M-V": -0.02}, {"member": "H", "note": "[surface] + H₂ → [Y with 1 H] + HF.", "r²SCAN+rVV10": 2.48, "HSE06-D3(BJ)": 2.24, "rev-vdW-DF2": 2.38, "RPBE": 2.19, "ωB97M-V": 2.38}, {"member": "HCOO", "note": "[surface] + HCOOH → [Y with 1 HCOO] + HF. By a learned potential, the surface with 1 HCOO on its Y atom and 1 F fewer is metastable by about 0.3 eV.", "r²SCAN+rVV10": 0.18, "HSE06-D3(BJ)": 0.12, "rev-vdW-DF2": 0.23, "RPBE": 0.56, "ωB97M-V": 0.15}, {"member": "I", "note": "[surface] + HI → [Y with 1 I] + HF. By a learned potential, the surface with 1 I on its Y atom and 1 F fewer is metastable by about 0.6 eV.", "r²SCAN+rVV10": 0.07, "HSE06-D3(BJ)": -0.24, "rev-vdW-DF2": 0.17, "RPBE": 0.37, "ωB97M-V": 0.04}, {"member": "NMe₂", "note": "[surface] + HNMe₂ → [Y with 1 NMe₂] + HF. NMe₂ is dimethylamide.", "r²SCAN+rVV10": 2.02, "HSE06-D3(BJ)": 1.88, "rev-vdW-DF2": 2.01, "RPBE": 2.6, "ωB97M-V": 1.99}, {"member": "OCH₃", "note": "[surface] + CH₃OH → [Y with 1 OCH₃] + HF.", "r²SCAN+rVV10": 0.56, "HSE06-D3(BJ)": 0.47, "rev-vdW-DF2": 0.51, "RPBE": 0.74, "ωB97M-V": 0.51}, {"member": "acac", "note": "[surface] + Hacac → [Y with 1 acac] + HF. With 1 acac, 1 of the surface's own F has gone to a new site, and that state's energy includes this, on which the methods can differ much. acac is acetylacetonate.", "r²SCAN+rVV10": 0.06, "HSE06-D3(BJ)": -0.2, "rev-vdW-DF2": 0.12, "RPBE": 0.82, "ωB97M-V": -0.05}, {"member": "hfac", "note": "[surface] + Hhfac → [Y with 1 hfac] + HF. With 1 hfac, 1 of the surface's own F has gone to a new site, and that state's energy includes this, on which the methods can differ much. hfac is hexafluoroacetylacetonate. By a learned potential, the surface with 1 hfac on its Y atom and 1 F fewer is metastable by about 0.6 eV.", "r²SCAN+rVV10": -0.01, "HSE06-D3(BJ)": -0.14, "rev-vdW-DF2": 0.17, "RPBE": 1.05, "ωB97M-V": -0.04}], "agreement": {"margin": 0.03, "all methods but RPBE": {"on_each_member's_sign": {"agree": 5, "disagree": 4}, "on_each_pair's_order": {"agree": 30, "disagree": 4, "too_close_to_tell": 2}}, "all methods": {"on_each_member's_sign": {"agree": 5, "disagree": 4}, "on_each_pair's_order": {"agree": 25, "disagree": 9, "too_close_to_tell": 2}}, "HSE06-D3(BJ) against r²SCAN+rVV10": {"on_each_member's_sign": {"agree": 5, "disagree": 2, "too_close_to_tell": 2}, "on_each_pair's_order": {"agree": 30, "disagree": 3, "too_close_to_tell": 3}, "mean_difference": -0.174, "mean_absolute_difference_as_percent_of_the_mean_size": 18.6, "mean_absolute_difference_in_changes_between_members_as_percent_of_their_mean_size": 7.3}, "rev-vdW-DF2 against r²SCAN+rVV10": {"on_each_member's_sign": {"agree": 7, "disagree": 0, "too_close_to_tell": 2}, "on_each_pair's_order": {"agree": 32, "disagree": 1, "too_close_to_tell": 3}, "mean_difference": 0.0222, "mean_absolute_difference_as_percent_of_the_mean_size": 8.0, "mean_absolute_difference_in_changes_between_members_as_percent_of_their_mean_size": 8.0}, "ωB97M-V against r²SCAN+rVV10": {"on_each_member's_sign": {"agree": 6, "disagree": 1, "too_close_to_tell": 2}, "on_each_pair's_order": {"agree": 32, "disagree": 0, "too_close_to_tell": 4}, "mean_difference": -0.0522, "mean_absolute_difference_as_percent_of_the_mean_size": 5.6, "mean_absolute_difference_in_changes_between_members_as_percent_of_their_mean_size": 3.0}, "RPBE against r²SCAN+rVV10": {"on_each_member's_sign": {"agree": 7, "disagree": 0, "too_close_to_tell": 2}, "on_each_pair's_order": {"agree": 27, "disagree": 7, "too_close_to_tell": 2}, "mean_difference": 0.354, "mean_absolute_difference_as_percent_of_the_mean_size": 44.6, "mean_absolute_difference_in_changes_between_members_as_percent_of_their_mean_size": 35.5}}}, {"quantity": "the energy for the atom to leave with its ligands, in eV", "methods_and_checks": ["A model of a step in thermal atomic layer etching. Materials and reagents are varied systematically, so this pair needn't be a known or workable etch. Each value is the energy of its equation's right side less the left, so a large positive one is a very unfavourable step. What isn't in square brackets is a gas. Each gas is the one written molecule, though some would condense or form dimers, as those of Al and Ga do strongly. Plane-wave PAW DFT, with no zero-point terms. Learned potentials proposed the structures, r²SCAN+rVV10 converged them, and any other method is a single point on those. RPBE has no dispersion term, so can put a state that dispersion binds, as it does a large adsorbed molecule, far too high. This sort missed our check against the temperatures at which chlorosilanes and TiCl₄ begin to etch fluoride powders, which tests only an order. Over 17 cases, the energy of an atom's whole removal from one flat face in r²SCAN+rVV10 put 28 of 38 like pairs (74%) in the measured order, where the mark was 75% and chance gives 50%. Those cases rest on seven slabs, and no other ligand or sort of surface was tested. With two or more ligands on the atom, one search alone can miss a far lower form. "], "members": [{"member": "CH₃", "note": "[Y with 1 CH₃] → [vacancy] + YF₂(CH₃).", "r²SCAN+rVV10": 8.24, "HSE06-D3(BJ)": 8.05, "rev-vdW-DF2": 7.36, "RPBE": 5.39, "ωB97M-V": 8.56}, {"member": "Cl", "note": "[Y with 1 Cl] → [vacancy] + YF₂Cl.", "r²SCAN+rVV10": 8.57, "HSE06-D3(BJ)": 8.43, "rev-vdW-DF2": 7.69, "RPBE": 5.71, "ωB97M-V": 8.86}, {"member": "H", "note": "[Y with 1 H] → [vacancy] + YHF₂.", "r²SCAN+rVV10": 8.49, "HSE06-D3(BJ)": 8.3, "rev-vdW-DF2": 7.65, "RPBE": 5.93, "ωB97M-V": 8.75}, {"member": "HCOO", "note": "[Y with 1 HCOO] → [vacancy] + YF₂(HCOO). By a learned potential, the surface with 1 HCOO on its Y atom and 1 F fewer is metastable by about 0.3 eV.", "r²SCAN+rVV10": 7.98, "HSE06-D3(BJ)": 7.78, "rev-vdW-DF2": 7.09, "RPBE": 5.04, "ωB97M-V": 8.28}, {"member": "I", "note": "[Y with 1 I] → [vacancy] + YF₂I. By a learned potential, the surface with 1 I on its Y atom and 1 F fewer is metastable by about 0.6 eV.", "r²SCAN+rVV10": 8.51, "HSE06-D3(BJ)": 8.48, "rev-vdW-DF2": 7.62, "RPBE": 5.55, "ωB97M-V": 8.81}, {"member": "NMe₂", "note": "[Y with 1 NMe₂] → [vacancy] + YF₂(NMe₂).", "r²SCAN+rVV10": 7.93, "HSE06-D3(BJ)": 7.75, "rev-vdW-DF2": 6.99, "RPBE": 4.64, "ωB97M-V": 8.27}, {"member": "OCH₃", "note": "[Y with 1 OCH₃] → [vacancy] + YF₂(OCH₃).", "r²SCAN+rVV10": 8.57, "HSE06-D3(BJ)": 8.37, "rev-vdW-DF2": 7.7, "RPBE": 5.69, "ωB97M-V": 8.87}, {"member": "acac", "note": "[Y with 1 acac] → [vacancy] + YF₂(acac). With 1 acac, 1 of the surface's own F has gone to a new site, and that state's energy includes this, on which the methods can differ much.", "r²SCAN+rVV10": 7.69, "HSE06-D3(BJ)": 7.66, "rev-vdW-DF2": 6.8, "RPBE": 4.41, "ωB97M-V": 8.01}, {"member": "hfac", "note": "[Y with 1 hfac] → [vacancy] + YF₂(hfac). With 1 hfac, 1 of the surface's own F has gone to a new site, and that state's energy includes this, on which the methods can differ much. By a learned potential, the surface with 1 hfac on its Y atom and 1 F fewer is metastable by about 0.6 eV.", "r²SCAN+rVV10": 7.77, "HSE06-D3(BJ)": 7.62, "rev-vdW-DF2": 6.78, "RPBE": 4.2, "ωB97M-V": 8.04}], "agreement": {"margin": 0.03, "all methods but RPBE": {"on_each_member's_sign": {"agree": 9, "disagree": 0}, "on_each_pair's_order": {"agree": 30, "disagree": 3, "too_close_to_tell": 3}}, "all methods": {"on_each_member's_sign": {"agree": 9, "disagree": 0}, "on_each_pair's_order": {"agree": 28, "disagree": 6, "too_close_to_tell": 2}}, "HSE06-D3(BJ) against r²SCAN+rVV10": {"on_each_member's_sign": {"agree": 9, "disagree": 0}, "on_each_pair's_order": {"agree": 30, "disagree": 3, "too_close_to_tell": 3}, "mean_difference": -0.146, "mean_absolute_difference_as_percent_of_the_mean_size": 1.8, "mean_absolute_difference_in_changes_between_members_as_percent_of_their_mean_size": 17.5}, "rev-vdW-DF2 against r²SCAN+rVV10": {"on_each_member's_sign": {"agree": 9, "disagree": 0}, "on_each_pair's_order": {"agree": 33, "disagree": 0, "too_close_to_tell": 3}, "mean_difference": -0.897, "mean_absolute_difference_as_percent_of_the_mean_size": 10.9, "mean_absolute_difference_in_changes_between_members_as_percent_of_their_mean_size": 11.1}, "ωB97M-V against r²SCAN+rVV10": {"on_each_member's_sign": {"agree": 9, "disagree": 0}, "on_each_pair's_order": {"agree": 32, "disagree": 0, "too_close_to_tell": 4}, "mean_difference": 0.3, "mean_absolute_difference_as_percent_of_the_mean_size": 3.7, "mean_absolute_difference_in_changes_between_members_as_percent_of_their_mean_size": 7.0}, "RPBE against r²SCAN+rVV10": {"on_each_member's_sign": {"agree": 9, "disagree": 0}, "on_each_pair's_order": {"agree": 31, "disagree": 3, "too_close_to_tell": 2}, "mean_difference": -3.02, "mean_absolute_difference_as_percent_of_the_mean_size": 36.9, "mean_absolute_difference_in_changes_between_members_as_percent_of_their_mean_size": 82.7}}}, {"quantity": "the energy of the whole removal from this site, in eV", "methods_and_checks": ["A model of a step in thermal atomic layer etching. Materials and reagents are varied systematically, so this pair needn't be a known or workable etch. Each value is the energy of its equation's right side less the left, so a large positive one is a very unfavourable step. What isn't in square brackets is a gas. Each gas is the one written molecule, though some would condense or form dimers, as those of Al and Ga do strongly. Plane-wave PAW DFT, with no zero-point terms. Learned potentials proposed the structures, r²SCAN+rVV10 converged them, and any other method is a single point on those. RPBE has no dispersion term, so can put a state that dispersion binds, as it does a large adsorbed molecule, far too high. This sort missed our check against the temperatures at which chlorosilanes and TiCl₄ begin to etch fluoride powders, which tests only an order. Over 17 cases, the energy of an atom's whole removal from one flat face in r²SCAN+rVV10 put 28 of 38 like pairs (74%) in the measured order, where the mark was 75% and chance gives 50%. Those cases rest on seven slabs, and no other ligand or sort of surface was tested. With two or more ligands on the atom, one search alone can miss a far lower form. "], "members": [{"member": "CH₃", "note": "[surface] + CH₄ → [vacancy] + YF₂(CH₃) + HF.", "r²SCAN+rVV10": 11.3, "HSE06-D3(BJ)": 10.93, "rev-vdW-DF2": 10.34, "RPBE": 8.49, "ωB97M-V": 11.54}, {"member": "Cl", "note": "[surface] + HCl → [vacancy] + YF₂Cl + HF.", "r²SCAN+rVV10": 8.56, "HSE06-D3(BJ)": 8.25, "rev-vdW-DF2": 7.74, "RPBE": 5.89, "ωB97M-V": 8.84}, {"member": "H", "note": "[surface] + H₂ → [vacancy] + YHF₂ + HF.", "r²SCAN+rVV10": 10.97, "HSE06-D3(BJ)": 10.55, "rev-vdW-DF2": 10.03, "RPBE": 8.12, "ωB97M-V": 11.13}, {"member": "HCOO", "note": "[surface] + HCOOH → [vacancy] + YF₂(HCOO) + HF.", "r²SCAN+rVV10": 8.16, "HSE06-D3(BJ)": 7.9, "rev-vdW-DF2": 7.32, "RPBE": 5.6, "ωB97M-V": 8.43}, {"member": "I", "note": "[surface] + HI → [vacancy] + YF₂I + HF.", "r²SCAN+rVV10": 8.57, "HSE06-D3(BJ)": 8.24, "rev-vdW-DF2": 7.79, "RPBE": 5.92, "ωB97M-V": 8.85}, {"member": "NMe₂", "note": "[surface] + HNMe₂ → [vacancy] + YF₂(NMe₂) + HF.", "r²SCAN+rVV10": 9.95, "HSE06-D3(BJ)": 9.63, "rev-vdW-DF2": 9.0, "RPBE": 7.24, "ωB97M-V": 10.25}, {"member": "OCH₃", "note": "[surface] + CH₃OH → [vacancy] + YF₂(OCH₃) + HF.", "r²SCAN+rVV10": 9.13, "HSE06-D3(BJ)": 8.83, "rev-vdW-DF2": 8.21, "RPBE": 6.43, "ωB97M-V": 9.39}, {"member": "acac", "note": "[surface] + Hacac → [vacancy] + YF₂(acac) + HF.", "r²SCAN+rVV10": 7.75, "HSE06-D3(BJ)": 7.45, "rev-vdW-DF2": 6.92, "RPBE": 5.23, "ωB97M-V": 7.96}, {"member": "hfac", "note": "[surface] + Hhfac → [vacancy] + YF₂(hfac) + HF.", "r²SCAN+rVV10": 7.76, "HSE06-D3(BJ)": 7.48, "rev-vdW-DF2": 6.94, "RPBE": 5.24, "ωB97M-V": 8.0}], "agreement": {"margin": 0.03, "all methods but RPBE": {"on_each_member's_sign": {"agree": 9, "disagree": 0}, "on_each_pair's_order": {"agree": 34, "disagree": 0, "too_close_to_tell": 2}}, "all methods": {"on_each_member's_sign": {"agree": 9, "disagree": 0}, "on_each_pair's_order": {"agree": 34, "disagree": 0, "too_close_to_tell": 2}}, "HSE06-D3(BJ) against r²SCAN+rVV10": {"on_each_member's_sign": {"agree": 9, "disagree": 0}, "on_each_pair's_order": {"agree": 34, "disagree": 0, "too_close_to_tell": 2}, "mean_difference": -0.321, "mean_absolute_difference_as_percent_of_the_mean_size": 3.5, "mean_absolute_difference_in_changes_between_members_as_percent_of_their_mean_size": 3.5}, "rev-vdW-DF2 against r²SCAN+rVV10": {"on_each_member's_sign": {"agree": 9, "disagree": 0}, "on_each_pair's_order": {"agree": 34, "disagree": 0, "too_close_to_tell": 2}, "mean_difference": -0.873, "mean_absolute_difference_as_percent_of_the_mean_size": 9.6, "mean_absolute_difference_in_changes_between_members_as_percent_of_their_mean_size": 5.1}, "ωB97M-V against r²SCAN+rVV10": {"on_each_member's_sign": {"agree": 9, "disagree": 0}, "on_each_pair's_order": {"agree": 34, "disagree": 0, "too_close_to_tell": 2}, "mean_difference": 0.249, "mean_absolute_difference_as_percent_of_the_mean_size": 2.7, "mean_absolute_difference_in_changes_between_members_as_percent_of_their_mean_size": 3.1}, "RPBE against r²SCAN+rVV10": {"on_each_member's_sign": {"agree": 9, "disagree": 0}, "on_each_pair's_order": {"agree": 34, "disagree": 0, "too_close_to_tell": 2}, "mean_difference": -2.67, "mean_absolute_difference_as_percent_of_the_mean_size": 29.2, "mean_absolute_difference_in_changes_between_members_as_percent_of_their_mean_size": 9.1}}}]}